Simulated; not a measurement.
{"formula": "Sr2NiPd2", "space_group": "Immm", "property": "relaxed structure and formation energy", "method": {"name": "r²SCAN", "program": "dft", "known_error": "On magnetic metals in our tests, it missed measured formation enthalpies by 0.08 eV per atom and volumes by 2% on average. Its competing phases and elements may have used any of our builds. Put on one zero, their energies agreed within 0.13 meV per atom in nine of ten, but about one magnetic run in fifty ended in another state."}, "notes": ["A learned potential took the relaxation's first steps, and DFT finished it. No distortion of lower symmetry was looked for, except any that an order of spins or orbitals brings, so the crystal may be unstable against one.", "The hull is built from a list of measured and predicted phases of these elements, in the same method. Most of those were relaxed by a learned potential and then loosely by DFT, which in a few left the potential's cell as it was.", "In our tests the cohesive energies of 22 transition metals missed by 0.4 eV per atom on average, and a compound carries its elements' errors in proportion.", "The states at the Fermi level are averaged over about 0.1 eV.", "Our list of phases has no other structure of this formula, so none was compared."], "caution": "Some of these results are doubtful; see the notes after them.", "values": {"formation_energy_eV_per_atom": -0.397, "energy_above_hull_meV_per_atom": 87, "cohesive_energy_eV_per_atom": 3.69, "band_gap_eV": 0.0, "states_at_fermi_level_per_eV_per_atom": 0.43, "unenhanced_sommerfeld_coefficient_mJ_per_K2_per_mol_of_atoms": 1.02, "density_g_per_cm3": 6.59, "volume_Å3_per_atom": 22.5, "magnetic_order": "antiferromagnetic", "kind_of_order_is_decided_in_this_method": false, "net_moment_μB_per_formula_unit": 0.0, "dimensions_of_bonding": 3, "is_polar": false, "nearest_neighbours_Å": {"Ni–Pd": 2.57, "Sr–Pd": 3.12}, "neighbours": {"Sr": "6 Pd (2 at 3.12 and 4 at 3.17 Å), 4 Ni (2 at 3.33 and 2 at 3.55 Å) and 5 Sr (1 at 3.59 and 4 at 3.69 Å)", "Ni": "4 Pd at 2.57 Å and 8 Sr (4 at 3.33 and 4 at 3.55 Å) [icosahedron]", "Pd": "2 Ni at 2.57 Å, 2 Pd at 2.73 and 2.87 Å and 6 Sr (2 at 3.12 and 4 at 3.17 Å)"}, "lowest_mixture_of_other_formulas": [{"formula": "SrPd", "space_group": "Cmcm", "share_of_atoms": 0.8, "formation_energy_eV_per_atom": -0.606, "structure_is_from": "the Materials Project"}, {"formula": "Ni", "share_of_atoms": 0.2}], "energy_above_that_mixture_meV_per_atom": 87}, "structure": {"cell": {"a": 4.361, "b": 5.606, "c": 9.204}, "sites": [["Sr", "4i", 0, 0, 0.3048], ["Ni", "2b", 0, 0.5, 0.5], ["Pd", "4g", 0, 0.2437, 0]], "relaxed_in": "r²SCAN", "before_relaxation": {"source": "a calculated one from the Alexandria database", "space_group": "Immm", "cell": {"a": 4.401, "b": 5.683, "c": 9.261}, "sites": [["Sr", "4i", 0, 0, 0.3042], ["Ni", "2b", 0, 0.5, 0.5], ["Pd", "4g", 0, 0.2454, 0]]}}, "notes_on_the_results": {"notes": ["The formation energy is relative to fcc Sr (ferromagnetic in r²SCAN, unlike the real metal; the moments lower that metal by about 8 meV per Sr atom), ferromagnetic fcc Ni and fcc Pd (ferromagnetic in r²SCAN, unlike the real metal; the moments lower that metal by about 10 meV per Pd atom).", "The magnetic order is undecided, since the lowest states are too close to rank with confidence. Only some starts reach its moments, and DFT often gives such a metal moments that the real one lacks, so this one's may not be real."]}, "run_times": {"relaxation_and_ground_state": ["The learned potential PET-OMat, first guess at the structure, which DFT may not use (5 atoms): 12 s on 4 vCPUs (AMD EPYC).", "r²SCAN single point, 10 runs: from 8 s (5 atoms, 384 k-points, light settings) to 25 s (10 atoms, 150 k-points, spin-polarised, light settings) on 4 vCPUs (AMD EPYC), summing to 2.2 min.", "r²SCAN single point, 4 runs (10 atoms, spin-polarised): from 12 s (192 k-points, light settings) to 24 s (480 k-points) on 16 vCPUs (AMD EPYC), summing to 72 s.", "r²SCAN relaxation (5 atoms, 320 k-points, 5 steps): 18 s on 4 vCPUs (AMD EPYC).", "r²SCAN single point with band energies (10 atoms, 480 k-points, bands at 283 k-points, spin-polarised): 73 s on 16 vCPUs (AMD EPYC).", "Together these used 49 vCPU-minutes."]}}